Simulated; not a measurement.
{"formula": "CaGeP", "space_group": "P4/nmm", "property": "Bader charges", "method": {"name": "r²SCAN, with Bader's analysis of the density", "program": "our DFT code", "known_error": "In our tests on over 100 crystals, our DFT code's and VASP's mean charges of an element differed by 0.01 e in the median, and by about 0.3 e at most, in perchlorates, where our DFT code's match a calculation with all the electrons."}, "notes": ["A Bader charge is not an oxidation state: in a salt it's usually smaller, and in an alloy it also counts how the atoms share the space.", "Our own script averages the atoms' charges, and gives any maximum of the density on a bond between two like atoms of a non-metal or metalloid to those atoms.", "Electrons between the atoms, as in an electride, count as an atom's unless the density has a maximum there."], "structure": {"origin_choice": 2, "cell": {"a": 4.071, "c": 8.26}, "sites": [["Ca", "2c", 0.25, 0.25, 0.1756], ["Ge", "2c", 0.25, 0.25, 0.5481], ["P", "2c", 0.25, 0.25, 0.8209]], "relaxed_in": "r²SCAN", "starting_structure": "a calculated one from the Alexandria database"}, "values": {"mean_charges_e": {"Ca": 1.45, "Ge": 0.01, "P": -1.45}, "mean_basin_volumes_Å3": {"Ca": 13.6, "Ge": 23.4, "P": 31.5}}, "ground_state": {"method": "r²SCAN", "program": "our DFT code", "energy_above_hull_meV_per_atom": 73, "magnetic_order": "none"}, "run_times": {"this_property": ["Our DFT code, r²SCAN single point with Bader charges (6 atoms, 648 k-points): 12 s on 4 vCPUs (AMD EPYC)."]}}